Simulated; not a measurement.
{"formula": "SrCa2TeO6", "space_group": "P2_1/c", "property": "band gap", "method": {"name": "HSE06, without phonons or spin–orbit coupling, but for the values that name the coupling", "program": "dft", "known_error": "In our tests on crystals other than halides to which it gave 4 to 6 eV, HSE06 missed 14 measured band gaps by 0.4 eV on average, nearly always too narrow, and 28 edges of absorption by as much, either way."}, "notes": ["The change that spin–orbit coupling makes to the gap is from HSE06 made self-consistent with it.", "Coordinates of k are in the reciprocal axes of the conventional cell."], "values": {"band_gap_eV": 5.14, "gap_type": "indirect", "valence_top_at": "zone-boundary point k = (0.5, 0, 0)", "conduction_bottom_at": "Γ", "least_direct_gap_eV": 5.42, "least_direct_gap_at": "Γ", "band_gap_with_spin_orbit_eV": 5.14, "least_direct_gap_with_spin_orbit_eV": 5.43}, "structure": {"cell": {"a": 5.635, "b": 5.996, "c": 9.874, "beta": 123.79}, "sites": [["Sr", "2a", 0, 0, 0], ["Ca", "4e", 0.2191, 0.0453, 0.731], ["Te", "2d", 0.5, 0, 0.5], ["O", "4e", 0.1774, 0.1635, 0.4638], ["O", "4e", 0.2505, 0.7403, 0.4053], ["O", "4e", 0.4102, 0.0897, 0.2875]], "relaxed_in": "r²SCAN", "starting_structure": "a calculated one from the Alexandria database"}, "ground_state": {"method": "r²SCAN", "program": "dft", "energy_above_hull_meV_per_atom": 61, "band_gap_eV": 4.06, "band_gap_with_spin_orbit_eV": 4.06, "magnetic_order": "none"}, "run_times": {"this_property": ["HSE06 single point with band energies, 2 runs (20 atoms): 12 s (18 k-points, bands at 1 k-point) and 20 s (24 k-points, bands at 6 k-points) on 16 vCPUs (AMD EPYC).", "HSE06+SOC single point with band energies (20 atoms, 18 k-points, bands at 1 k-point): 50 s on 32 vCPUs (AMD EPYC).", "Together these used 35 vCPU-minutes."]}}